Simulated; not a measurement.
{"formula": "As2S3", "space_group": "P2_1/c", "property": "point defect", "of": {"defect": "S on As's site", "site": ["As", "4e", 0.0992, 0.3075, 0.2342]}, "method": {"name": "HSE06 supercell at one k-point, with the atoms held where r²SCAN+rVV10 left them after a search in PBEsol, and corrected for its size", "program": "VASP 6.6.1, with our DFT code for the band gap and the permittivities, and pydefect 0.10.1 for the correction", "known_error": "This sort of defect wasn't checked systematically, but donors' levels deeper than 0.1 eV were 0.3 eV from measured ones on average, and anion vacancies' 0.5 eV."}, "notes": ["Only the nearest neighbours are listed, so longer bonds may be left out.", "The remaining notes are on the crystal's structure and ground state.", "The gap in r²SCAN+rVV10 is typically 20 to 30% too narrow, by our tests."], "caution": "Some of these results are doubtful; see the notes after them.", "structure": {"cell": {"a": 4.28, "b": 9.634, "c": 12.196, "beta": 110.07}, "sites": [["As", "4e", 0.0992, 0.3075, 0.2342], ["As", "4e", 0.3762, 0.179, 0.0129], ["S", "4e", 0.0569, 0.7061, 0.1224], ["S", "4e", 0.1672, 0.1028, 0.1517], ["S", "4e", 0.3865, 0.6222, 0.9007]], "relaxed_in": "r²SCAN+rVV10", "starting_structure": "a measured one from the Crystallography Open Database"}, "values": {"host_band_gap_eV": 2.72, "stable_charges": [1, -1], "transition_levels": [{"charges": "+1/-1", "above_valence_band_eV": 1.35, "below_conduction_band_eV": 1.37}]}, "ground_state": {"method": "r²SCAN+rVV10", "program": "our DFT code", "energy_above_hull_meV_per_atom": 0, "magnetic_order": "none"}, "notes_on_the_results": {"notes": ["Charges from +1 to −1 were calculated, in a supercell of 60 atoms whose images lie 9.6 Å apart. There, at one mean-value k-point, away from Γ, VASP relaxed ten defect structures with PBEsol, and then, with r²SCAN+rVV10, the best at each charge that the defect held. A relaxation stops, often at its first step in the second functional, once it is predicted to gain under 4 meV more in the first or 8 meV in the second, and that gain is counted. One that runs out of steps may have up to 50 meV left. The size correction (after Kumagai and Oba) uses a static permittivity of 5.7 to 12.7 by axis. Of two sites it is on the one that is lowest at a charge of +1, by 0.02 eV in PBEsol. Its other charges were started only there, and on another site its levels may differ.", "VASP then ran HSE06 on three of the defect's structures and on the perfect cell, with the atoms held. Those are the states that were stable in r²SCAN or might become so, and the hybrid hasn't tested any other charge. The valence-band top is the perfect cell's highest level, moved by r²SCAN's step from its k-point to the true top, and the gap of 2.7 eV is HSE06's by our DFT code.", "As the Fermi level rises through the gap, the defect's charge goes from +1 to −1. (+1/−1) lies 1.35 eV above the valence-band top and 1.37 eV below the conduction-band bottom. It takes more than one electron at once (negative U), and there the charge 0 lies 0.14 eV higher.", "Counting from the valence-band top, the study from r²SCAN+rVV10's energies, in the same gap, has (+1/−1) at 1.31 eV.", "At a charge of +1, it has 2 S at 2.03 to 2.07 Å, where As had 3 S at 2.27 to 2.29 Å, and lies 0.5 Å off the site, and one S atom has moved 1.0 Å away from the defect's site. At a charge of −1, it has 2 S at 2.05 Å, where As had 3 S at 2.27 to 2.29 Å, and lies 1.2 Å off the site, and 3 S atoms have moved 0.7 to 0.8 Å off their sites.", "HSE06 often makes so wide a gap too narrow, by a few tenths of an eV or, in the widest, by over 2 eV, so levels may lie further from one edge or both than is given, and one just inside the true gap may be missed."]}, "run_times": {"this_property": ["Our DFT code, r²SCAN single point (20 atoms, 20 k-points): 9 s on 4 vCPUs (AMD EPYC).", "Our DFT code, r²SCAN single point (20 atoms, 84 k-points): 10 s on 16 vCPUs (AMD EPYC).", "Our DFT code, r²SCAN single point with band energies, 4 runs (20 atoms): from 6 s (20 k-points, bands at 37 k-points) to 14 s (20 k-points, bands at 72 k-points) on 16 vCPUs (AMD EPYC), summing to 38 s.", "Our DFT code, HSE06 single point with band energies (20 atoms, 24 k-points, bands at 1 k-point): 3.0 min on 16 vCPUs (AMD EPYC).", "Our DFT code, r²SCAN DFPT Γ-point phonons, permittivity and Born charges with their ground state (20 atoms, 45 k-points, 45-point k-mesh for the density and further k-points of its own for the field's response): 2.1 min on 16 vCPUs (AMD EPYC).", "pydefect, finite-size charge corrections, 11 runs: 2 to 3 s each on 4 vCPUs, summing to 31 s.", "Its runs, timed or not, include those on the perfect crystal, and the semilocal search for the defect's structures."]}}